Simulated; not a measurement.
{"formula": "Sc4FeCo3", "space_group": "I4/mmm", "property": "magnetic moments under pressure", "method": {"name": "r²SCAN, from cells of slightly less and more volume with the shape and atoms relaxed, at 0 K", "program": "dft", "known_error": "In our tests of r²SCAN on three strongly magnetic metals, the net moment's fall with pressure was within 12% of the measured one in two of them, but three times too small in YFe₂, and in 29 crystals whose d ln m/d ln V was 1 or more, another meta-GGA found no magnetic order in half, and typically differed by a factor of two in the rest."}, "notes": ["The remaining notes are on the crystal's structure and ground state.", "r²SCAN puts the magnetic metals Cr, Fe and Co too low in energy beside many of their compounds, so one that has been made can seem unstable, most of all where that element is among its competing phases.", "r²SCAN can give a metal moments that are too large, or that the real one lacks, and can choose the wrong order."], "caution": "Some of these results are doubtful; see the notes after them.", "values": {"log_moment_slope_with_log_volume": 1.6, "hydrostatic_bulk_modulus_GPa": 94.5}, "structure": {"cell": {"a": 4.463, "c": 12.663}, "sites": [["Sc", "8g", 0, 0.5, 0.1278], ["Fe", "2a", 0, 0, 0], ["Co", "2b", 0, 0, 0.5], ["Co", "4e", 0, 0, 0.2498]], "relaxed_in": "r²SCAN", "starting_structure": "a calculated one from the Alexandria database"}, "ground_state": {"method": "r²SCAN", "program": "dft", "energy_above_hull_meV_per_atom": 78, "magnetic_order": "ferrimagnetic"}, "notes_on_the_results": {"notes": ["With 2% less and more volume (steps of 0.02 in ln V), and the shape and atoms relaxed, in the same magnetic order, the pressure changes by +1.97 and −1.81 GPa, which is a bulk modulus of 94.5 GPa. Each 1% of volume changes a by 0.33% and c by 0.34%.", "The integral of the spin density's size, which is 0.95 μB per atom, changes by −3.24% when squeezed and by +3.18% when stretched, so d ln m/d ln V is 1.60. The net moment changes by −0.018 and +0.021 μB per formula unit.", "Its elastic constants didn't settle whether the structure is mechanically stable, and these results are for it with its symmetry kept."]}, "run_times": {"this_property": ["r²SCAN relaxation in a fixed cell, 5 runs (8 atoms, 800 k-points, spin-polarised): from 11 s (1 step) to 37 s (3 steps) on 16 vCPUs, summing to 89 s."]}}